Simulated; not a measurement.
{"formula": "YNiSi3", "space_group": "Cmmm", "property": "sound speeds, the Debye temperature, and rough estimates of the thermal conductivity", "method": {"name": "Christoffel's equation for sound, starting from the crystal as relaxed in vdW-DF3-opt2", "program": "VASP 6.6.1", "run_in": "vdW-DF3-opt2", "by_quantity": ["Debye temperature, longitudinal speed of sound, transverse speed of sound: vdW-DF3-opt2, from the elastic constants"], "in_general": "The elastic constants, from strained cells in the ground state's own method, give the speeds and the Debye temperature. Cahill's model gives the conductivity of a glass, and Slack's formula a rough one for the crystal, with no scattering calculated and the anharmonicity guessed from Poisson's ratio. In our test on 51 measured crystals, with r²SCAN's elastic constants, Slack's was typically off by a factor of 2.6, either way. The ground state's own program gives the stresses. Our own scripts fit the elastic constants to them, and apply the published formulas."}, "caution": "Some of these results are doubtful; see the notes after them.", "values": {"longitudinal_sound_speed_of_a_polycrystal_in_km/s": 7.15, "shear_sound_speed_of_a_polycrystal_in_km/s": 4.31, "Debye_mean_of_the_sound_speeds_in_km/s": 4.75, "highest_sound_speed_in_any_direction_in_km/s": 8.01, "lowest_sound_speed_in_any_direction_in_km/s": 4.09, "acoustic_impedance_of_a_polycrystal_in_MRayl": 34.0, "Debye_temperature_from_the_elastic_constants_in_K": 559, "least_lattice_thermal_conductivity_at_300_K_by_Cahill's_model_in_W/(m_K)": 1.13, "lattice_thermal_conductivity_at_300_K_by_Slack's_formula_in_W/(m_K)": null}, "structure": {"cell": {"a": 3.926, "b": 20.947, "c": 3.943}, "sites": [["Y", "4i", 0, 0.1692, 0], ["Ni", "4j", 0, 0.3899, 0.5], ["Si", "4i", 0, 0.4438, 0], ["Si", "4j", 0, 0.0562, 0.5], ["Si", "4j", 0, 0.2822, 0.5]], "relaxed_in": "vdW-DF3-opt2", "starting_structure": "a calculated one from the Materials Project"}, "notes_on_the_results": {"notes": ["Sound, from the elastic constants by VASP's vdW-DF3-opt2: in a polycrystal 7.15 km/s lengthwise and 4.31 in shear, from a bulk modulus of 125 GPa, a shear modulus of 88.2 GPa and a density of 4.75 g/cm³. Its acoustic impedance is 34.0 MRayl.", "The three waves' speeds in km/s are 7.07, 4.43 and 4.09 along a; 8.01, 4.43 and 4.22 along b; 6.69, 4.22 and 4.09 along c. Over all directions they range from 4.09 to 8.01.", "Debye temperature: 559 K, from a mean speed of 4.75 km/s, which is over the single crystal's directions and weights the slowest waves most.", "Cahill's model gives 1.13 W/(m K) at 300 K for the conductivity that its lattice would have as a glass, which is roughly the least that it could have.", "In vdW-DF3-opt2 it is a metal, whose electrons carry and scatter heat, so Slack's estimate is left out.", "A strain moves atoms by up to 0.08 Å, so a constant may depend on the strain's size."]}, "run_times": {"this_calculation": ["The learned potential PET-OMat, finite-difference Hessian to precondition DFT's relaxation, 7 runs (10 atoms): 8 to 11 s each on 4 vCPUs, summing to 69 s.", "VASP, vdW-DF3-opt2 relaxation in a fixed cell for the elastic constants, 7 runs (10 atoms, 15×15×15 k-mesh): from 50 min (4 steps) to 3.4 h (10 steps) on 16 vCPUs (AMD EPYC), summing to 14 h.", "VASP, vdW-DF3-opt2 single point for the elastic constants (10 atoms, 15×15×15 k-mesh): 24 min on 16 vCPUs (AMD EPYC).", "Together these used 235 vCPU-hours."]}}